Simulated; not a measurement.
{"formula": "Cu2ZnSnSe4", "space_group": "I-42m", "property": "Seebeck coefficient against doping and temperature", "of": {"carriers": "electrons"}, "method": {"name": "Boltzmann equation at a constant relaxation time, on HSE06's bands with spin–orbit coupling, as our own script fitted them to its levels and r²SCAN's", "program": "The DFT code and BoltzTraP2 26.3.1", "known_error": "In our tests on five undoped semimetals at 300 K, it had the wrong sign in two, and missed the measured coefficients by 8 to 79 μV/K, while it gave another, Fe₂VAl, a false gap of about 1 eV. In later tests with the DFT code on ScAs and WSi₂, whose bands overlap by over 1 eV, it had the right signs, and missed their small coefficients by up to 7 μV/K. In our tests on 16 doped crystals with gaps under 1 eV in r²SCAN, it missed 66 measured coefficients by 20 μV/K in the median, and nine in ten by under 70."}, "notes": ["BoltzTraP2 interpolated the bands from 151 k-points that symmetry leaves distinct, and misses further points near the edges by about 2 meV.", "The undoped values hang on the gap, and the coefficient above all on the assumption that electrons and holes have the same relaxation time. At 300 and 600 K they hold only for a perfect crystal, since a real one's defects can outnumber so few carriers. At 300 K the coefficient can be tens of μV/K off, since the sums count no state over 18 kT from the Fermi level.", "Each mass is that of one parabolic band with as many electrons and the same conductivity or Seebeck coefficient. Those are of the electrons alone, and count the undoped crystal's own among them.", "The values without an axis are for grains of all orientations side by side.", "While one sign of carrier conducts, the coefficient depends on how the relaxation time changes with energy, and not on its length. The second set of values has scattering in proportion to the density of states, which in doped crystals missed measurements by more, nearly always falling short, and sometimes had the wrong sign.", "Doping only moves the Fermi level in the static crystal's bands, which is crude at 10²¹ per cm³. Phonon drag and polarons are left out, and whether the crystal can be so doped or so heated isn't calculated.", "The remaining notes are on the crystal's structure and ground state.", "r²SCAN puts Cu's and Ag's filled d levels too high, so such a compound's gap is typically 0.6 to 1.1 eV too narrow, and can close."], "caution": "Some of these results are doubtful; see the notes after them.", "structure": {"cell": {"a": 5.69, "c": 11.417}, "sites": [["Cu", "4d", 0, 0.5, 0.25], ["Zn", "2a", 0, 0, 0], ["Sn", "2b", 0, 0, 0.5], ["Se", "8i", 0.2411, 0.2411, 0.1342]], "relaxed_in": "r²SCAN", "starting_structure": "a calculated one from the Materials Project"}, "values": {"net_doping_per_cm3": [1e+18, 1e+19, 1e+20, 1e+21], "seebeck_coefficient_microvolt_per_K": {"300 K": [-197, -66, -51, null], "600 K": [-295, -137, -93, null], "900 K": [-294, -213, -132, null]}, "seebeck_coefficient_with_scattering_by_density_of_states_microvolt_per_K": {"300 K": [-142, -25, 21, null], "600 K": [-223, -60, 34, null], "900 K": [-256, -104, 19, null]}, "seebeck_coefficient_by_axis_microvolt_per_K": {"a": {"300 K": [-198, -67, -54, null], "600 K": [-296, -139, -99, null], "900 K": [-298, -219, -140, null]}, "c": {"300 K": [-197, -65, -45, null], "600 K": [-293, -133, -79, null], "900 K": [-286, -200, -109, null]}}, "conductivity_over_relaxation_time_1e18_per_ohm_m_s": {"300 K": [0.26, 2.1, 11, null], "600 K": [0.22, 1.9, 11, null], "900 K": [0.25, 1.6, 9.8, null]}, "conductivity_over_relaxation_time_by_axis_1e18_per_ohm_m_s": {"a": {"300 K": [0.26, 2.1, 12, null], "600 K": [0.22, 1.9, 11, null], "900 K": [0.26, 1.6, 11, null]}, "c": {"300 K": [0.26, 2.1, 10, null], "600 K": [0.22, 1.8, 9.4, null], "900 K": [0.25, 1.5, 8.3, null]}}, "undoped_seebeck_coefficient_microvolt_per_K": {"300 K": -734, "600 K": -335, "900 K": -205}, "undoped_seebeck_coefficient_with_scattering_by_density_of_states_microvolt_per_K": {"300 K": -955, "600 K": -471, "900 K": -306}, "undoped_seebeck_coefficient_by_axis_microvolt_per_K": {"a": {"300 K": -737, "600 K": -334, "900 K": -206}, "c": {"300 K": -729, "600 K": -338, "900 K": -202}}, "undoped_conductivity_over_relaxation_time_1e18_per_ohm_m_s": {"300 K": 1.7e-05, "600 K": 0.013, "900 K": 0.15}, "undoped_conductivity_over_relaxation_time_by_axis_1e18_per_ohm_m_s": {"a": {"300 K": 1.7e-05, "600 K": 0.013, "900 K": 0.16}, "c": {"300 K": 1.7e-05, "600 K": 0.013, "900 K": 0.15}}, "undoped_carriers_of_each_sign_per_cm3": {"300 K": 55000000000000.0, "600 K": 4.9e+16, "900 K": 7.1e+17}, "fermi_level_above_the_conduction_band_bottom_eV": {"300 K": [0.02, 0.15, 0.4, null], "600 K": [-0.04, 0.13, 0.38, null], "900 K": [-0.11, 0.07, 0.34, null]}, "conductivity_mass_in_electron_masses": {"300 K": [0.11, 0.13, 0.25, null], "600 K": [0.13, 0.15, 0.26, null], "900 K": [0.16, 0.18, 0.29, null]}, "seebeck_mass_in_electron_masses": {"300 K": [0.094, 0.11, 0.37, null], "600 K": [0.11, 0.12, 0.36, null], "900 K": [0.14, 0.17, 0.36, null]}, "highest_power_factor_over_relaxation_time_1e10_W_per_m_K2_s": {"300 K": 3.3, "600 K": 11, "900 K": 21}, "doping_at_that_power_factor_per_cm3": {"300 K": 2e+20, "600 K": 2e+20, "900 K": 3e+20}, "seebeck_coefficient_at_that_power_factor_microvolt_per_K": {"300 K": -44, "600 K": -74, "900 K": -98}, "with_a_coefficient_of_at_least_100_microvolt_per_K": {"highest_power_factor_over_relaxation_time_1e10_W_per_m_K2_s": {"300 K": 1.1, "600 K": 5.4, "900 K": 21}, "doping_at_that_power_factor_per_cm3": {"300 K": 3e+18, "600 K": 4e+19, "900 K": 3e+20}, "seebeck_coefficient_at_that_power_factor_microvolt_per_K": {"300 K": -134, "600 K": -100, "900 K": -100}}, "gap_of_these_bands_eV": 0.57}, "ground_state": {"method": "r²SCAN", "program": "dft", "energy_above_hull_meV_per_atom": 9, "magnetic_order": "none"}, "notes_on_the_results": {"notes": ["The bands are r²SCAN's, corrected by a fit to HSE06's own levels at 65 k-points. Near the edges the fit misses a point that is left out of it by about 29 meV, on average.", "The bands have a gap of 0.57 eV, against a gap of 0.01 eV in r²SCAN with spin–orbit coupling. HSE06 was made self-consistent on a thin k-mesh, which can widen a narrow gap by about 0.05 eV.", "Within 0.3 eV of their bottom, the conduction bands have minima at Γ (one valley). Near the valence band's top the fit misses one of HSE06's own levels by 60 meV.", "If the real crystal has a gap, even HSE06 may leave it too narrow or closed, since the structure was relaxed without one, which can move the bonds that set it.", "The undoped crystal's own electrons and holes change the coefficient by 10 μV/K or more up to 10¹⁸ per cm³ at 900 K, and the second set's often at heavier doping and lower temperature too. Those values hang on the gap, and on giving electrons and holes the same relaxation time.", "A null Seebeck coefficient at one doping is where the Fermi level would lie over 0.5 eV beyond the gap, which wasn't calculated.", "The highest power factor is sought among the dopings of 10¹⁷ to 10²¹ per cm³ that give the coefficient the carriers' own sign, and leave the Fermi level within 0.5 eV of the gap. At 900 K it is still rising at one of those limits. At 300, 600 and 900 K its coefficient is under 100 μV/K in size, so the carriers' own conduction of heat would leave a poor thermoelectric."]}, "run_times": {"this_property": ["r²SCAN+SOC single point with band energies, 6 runs (8 atoms, 288 k-points): from 20 s (bands at 4 k-points) to 96 s (bands at 88 k-points) on 16 vCPUs (AMD EPYC), summing to 3.8 min.", "Gaussian-process model of a hybrid's correction to the bands, 5 runs: 1 to 2 s each on 4 vCPUs, summing to 9 s.", "HSE06+SOC single point with band energies, 4 runs (8 atoms, 16 k-points, light settings): from 2.4 min to 2.9 min (both of those: bands at 14 k-points) on 16 vCPUs (AMD EPYC), summing to 11 min.", "BoltzTraP2, band interpolation and Boltzmann transport (8 atoms, 8 bands, 151 irreducible k-points): 7 s on 4 vCPUs (AMD EPYC).", "BoltzTraP2, band interpolation and search for valleys (8 atoms, 8 bands, 151 irreducible k-points): 10 s on 4 vCPUs (AMD EPYC).", "Together these used 4.0 vCPU-hours."]}}